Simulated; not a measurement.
{"material": "amorphous Si₈₂H₁₈ at 2.341 g/cm³", "nominal_atomic_percent": {"H": 18.0, "Si": 82.0}, "how_its_cells_were_made": "Learned potentials (NEPs) cooled 6 melts of about 111 atoms (starting temperature 1900 to 2100 K) at 4.2 to 290 K/ps, at the stated density. Of several coolings of each, the amorphous one of lowest energy was annealed by the learned potential PET-MAD. The amorphous ones were 6 from NEP89. VASP, in r²SCAN+rVV10 without spin, then relaxed each glass's atoms at 0 K. Springs hindered gas molecules from forming while it was hot. The density is an input. So fast a quench leaves far more dangling bonds than a real film has, and the composition may really crystallise or unmix.", "cell": "Number 4 of 6. One cell's values scatter about the glass's.", "atoms_in_the_cell": {"H": 20, "Si": 91}, "structure": {"method": "A learned potential's quench, last relaxed in r²SCAN+rVV10 by our DFT code.", "cubic_cell_side_angstrom": 12.225, "positions_angstrom": {"H": [[6.64, 3.17, 7.76], [3.6, 4.21, 8.71], [9.27, 0.86, 1.63], [0.85, 2.89, 9.76], [2.03, 2.53, 1.27], [11.97, 0.74, 9.92], [0.98, 11.53, 3.66], [10.83, 1.16, 12.04], [1.34, 1.46, 11.53], [9.46, 3.2, 1.68], [10.2, 1.68, 3.75], [1.31, 11.96, 5.62], [2.85, 2.28, 7.63], [11.55, 1.53, 2.04], [2.77, 3.23, 10.48], [1.14, 4.33, 0.18], [8.16, 4.25, 9.2], [0.94, 1.61, 2.9], [11.1, 4.72, 2.1], [10.82, 3.93, 0.34]], "Si": [[7.19, 7.29, 9.07], [5.97, 11.83, 5.39], [2.97, 10.32, 9.08], [8.16, 10.44, 3.14], [4.44, 6.58, 6.99], [7.59, 0.06, 8.46], [9.67, 1.1, 5.01], [2.49, 0.32, 8.41], [0.58, 7.17, 1.38], [6.93, 1.95, 2.98], [4.35, 0.81, 6.86], [9.23, 4.29, 7.12], [7.39, 1.62, 5.23], [8.21, 4.89, 4.06], [5.2, 8.05, 3.24], [7.52, 5.49, 1.84], [5.65, 2.02, 10.35], [0.33, 10.26, 3.23], [3.43, 2.15, 0.97], [5.25, 5.99, 2.25], [1.86, 8.74, 2.47], [3.44, 12.14, 0.26], [5.17, 12.09, 10.98], [5.29, 9.19, 1.23], [8.3, 4.29, 10.7], [4.67, 2.3, 2.99], [2.11, 4.61, 3.37], [4.73, 5.53, 10.96], [9.16, 0.99, 9.9], [10.08, 9.78, 8.46], [11.68, 3.75, 9.52], [10.68, 0.67, 1.22], [10.31, 4.31, 5.01], [9.48, 11.07, 4.93], [1.42, 6.17, 4.96], [3.35, 8.98, 4.23], [1.79, 5.25, 1.15], [11.25, 10.63, 1.39], [1.48, 7.13, 9.58], [1.63, 8.76, 7.95], [2.25, 10.45, 11.34], [11.27, 9.65, 5.12], [10.99, 6.19, 2.36], [8.42, 10.09, 11.64], [8.48, 10.7, 7.01], [4.76, 11.3, 1.95], [4.04, 3.34, 11.26], [4.03, 11.23, 4.12], [6.08, 1.81, 8.1], [0.24, 5.58, 8.4], [6.95, 6.15, 11.09], [11.39, 6.3, 4.59], [6.65, 8.5, 11.68], [5.38, 8.67, 9.75], [9.28, 9.4, 1.44], [7.2, 11.99, 12.08], [7.17, 3.87, 5.94], [10.32, 6.33, 7.77], [6.61, 7.31, 6.88], [3.86, 6.84, 9.29], [9.2, 7.06, 1.24], [7.04, 8.83, 4.28], [1.49, 2.42, 4.02], [0.71, 12.08, 6.99], [6.9, 12.07, 2.11], [1.26, 4.6, 6.62], [9.43, 7.73, 9.37], [2.69, 7.8, 6.07], [1.11, 1.31, 10.07], [5.73, 10.88, 9.1], [3.26, 3.71, 7.36], [10.19, 11.06, 10.35], [12.14, 10.25, 11.51], [4.91, 4.52, 5.97], [4.52, 10.68, 7.13], [0.17, 7.93, 11.42], [7.72, 2.09, 11.48], [12.05, 9.98, 7.27], [8.01, 3.23, 1.36], [3.14, 8.74, 0.51], [10.17, 7.7, 5.85], [10.3, 6.92, 11.37], [6.53, 9.64, 6.39], [10.16, 2.47, 8.37], [4.37, 4.46, 3.7], [10.51, 4.61, 11.29], [3.67, 6.42, 0.53], [11.21, 1.33, 6.71], [3.42, 1.19, 4.68], [12.15, 3.02, 5.55], [8.11, 6.98, 5.11]]}}, "density": {"method": "It's an input.", "g_per_cm3": 2.34}, "pressure": {"method": "The static pressure at that density, in r²SCAN+rVV10 by our DFT code.", "known_error": "It was within 1.5 GPa of VASP's in 19 films. It depends on the quench, and isn't a prediction of a deposited film's stress.", "gpa": 5.2}, "thermal_conductivity": {"method": "Calculated by the harmonic theory of Allen and Feldman, in r²SCAN+rVV10 without spin, by our plane-wave PAW DFT code. That relaxed the cell's atoms again at its volume, to 0.003 eV/Å, and found its force constants by perturbation theory, at 500 eV and the k-point (¼, ¼, ¼). They were interpolated to 4×4×4 wavevectors. The long-ranged forces of the Born charges are left out in this cell, where the filled and empty levels at that k-point, which may be a defect's, lie within 0.5 eV, and the levels there are smeared by 0.05 eV. A mode's diffusivity sums its couplings to the others by the heat flux, and we gave that sum's delta function a Gaussian's standard deviation of 1.2 meV, which is four spacings of the lower half of the modes. The modes have Bose–Einstein statistics, and the structure is frozen at every temperature. Anharmonicity, the long free paths of sound waves, any electrons' heat and a film's interfaces are left out.", "known_error": "It failed its check, and can read far too low. For 17 films of silicon nitride, silicon and carbon at room temperature, it gave a median 0.7 of the measured value, and 0.4 to 1.0 for eight in ten. It told them apart no better than one constant does. Hydrogenated silicon came out at a third of the measured value, and a bulk diamond-like carbon at under a tenth. Three carbon films read 0.8 to 1.5 at room temperature, and 0.4 to 0.9 at 100 K.", "at_300_k_w_per_m_k": 0.646, "along_x_y_and_z_at_300_k_w_per_m_k": [0.67, 0.626, 0.641], "by_temperature_w_per_m_k": {"100 K": 0.396, "150 K": 0.51, "200 K": 0.578, "250 K": 0.619, "300 K": 0.646, "400 K": 0.676, "500 K": 0.691, "600 K": 0.7}}, "run_times": ["r²SCAN+rVV10 relaxation, perturbation theory and Allen–Feldman sums in our DFT code (111 atoms): 1,487 s on 16 vCPUs (AMD EPYC)."]}